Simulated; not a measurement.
{"formula": "CoIr3Si2", "space_group": "Pmc2_1", "property": "magnetic ground state among collinear orders", "method": {"name": "r²SCAN", "program": "dft", "known_error": "On metals of V to Ni other than oxides and halides in our tests, it told rightly whether a magnet has a net moment or is an antiferromagnet in 82 of 96, made strong magnets' net moments 14% too large on average, and gave moments to 13 of 22 that have no magnetic order. Its competing phases and elements may have used any of our builds. Put on one zero, their energies agreed within 0.13 meV per atom in nine of ten, but about one magnetic run in fifty ended in another state."}, "notes": ["The moments are spins alone, and a site's is that within a sphere whose radius is about 0.4 of its atom's shortest bond.", "A label such as Ir1 counts that element's sites, in the structure's order.", "The values with spin–orbit coupling rest on a further run, with no atom moved and the spins started along c. All the others leave it out.", "r²SCAN puts the magnetic metals Cr, Fe and Co too low in energy beside many of their compounds, so one that has been made can seem unstable, most of all where that element is among its competing phases.", "Plain r²SCAN's moments in the antiferromagnetic metals that we tested were about right where the measured ones are large, but 1 to 2 μB too high where those are about 2 μB or less. Plain r²SCAN also gives moments, small or large, to many metals that have no magnetic order."], "caution": "Some of these results are doubtful; see the notes after them.", "structure": {"cell": {"a": 3.942, "b": 7.45, "c": 5.306}, "sites": [["Co", "2a", 0, 0.0398, 0], ["Ir", "2a", 0, 0.3158, 0.3641], ["Ir", "2b", 0.5, 0.1728, 0.6952], ["Ir", "2b", 0.5, 0.4487, 0.0502], ["Si", "2a", 0, 0.345, 0.8215], ["Si", "2b", 0.5, 0.1418, 0.2444]], "relaxed_in": "r²SCAN", "starting_structure": "a calculated one from the Alexandria database"}, "values": {"magnetic_order": "antiferromagnetic", "kind_of_order_is_decided_in_this_method": true, "net_moment_μB_per_formula_unit": 0.0, "site_moments_μB": {"Co": [1.55, -1.55], "Ir1": [0.08, -0.08], "Ir2": [0.03, -0.03], "Ir3": [0.08, -0.08]}, "with_spin_orbit": {"sizes_of_spin_moments_μB": {"Co": 1.55}}, "without_it_on_the_same_k_points": {"sizes_of_spin_moments_μB": {"Co": 1.56}}, "list_of_orders": [{"order": "the ground state's order (spins opposed in none of the Co–Co pairs at 2.72 Å, none at 3.94 Å, all at 7.35 Å and all at 7.45 Å)", "energy_meV_per_magnetic_atom": -7.3}, {"order": "spins opposed in none of the Co–Co pairs at 2.72 Å, all at 3.94 Å, all at 7.35 Å and all at 7.45 Å", "energy_meV_per_magnetic_atom": -2.8}, {"order": "parallel spins", "energy_meV_per_magnetic_atom": 0}, {"order": "spins opposed in none of the Co–Co pairs at 2.72 Å, all at 3.94 Å, none at 7.35 Å and none at 7.45 Å", "energy_meV_per_magnetic_atom": 6.6}, {"order": "spins opposed in all of the Co–Co pairs at 2.72 Å, all at 3.94 Å, none at 7.35 Å and all at 7.45 Å", "energy_meV_per_magnetic_atom": 74}]}, "ground_state": {"method": "r²SCAN", "program": "dft", "energy_above_hull_meV_per_atom": 108}, "notes_on_the_results": {"notes": ["By their coarse meshes of k-points, the list's energies can be several meV off.", "Spins are parallel out to 6.61 Å, and opposed in all of the Co–Co pairs at 7.35 Å and in all at 7.45 Å. The spins form alternating (010) layers, 7.5 Å apart.", "This is the lowest state found from 14 collinear starts. The list's distances and energies, per Co, are from rougher runs with fewer k-points, on the structure relaxed from parallel spins. With the full k-points, and relaxed only where that promised a gain, this state lies 8.5 meV per Co below parallel spins. Relaxing this order promised next to no gain, so its structure is the one to which the parallel start relaxed. The list leaves out further states, from +23 up."]}}